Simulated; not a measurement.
{"property": "capture of carriers at a defect's level", "host": "wurtzite AlN", "formula": "AlN", "space_group": "P6_3mc", "defect": "Os on a site of Al", "symbol": "Os_Al", "level": "(+2/+1)", "series": ["Capture at the levels of Os_Al in wurtzite AlN", "Capture at the (+2/+1) level of Os_Al in wurtzite AlN, alone and with a neighbouring defect", "Capture at the (+2/+1) level of defects on a site of Al in wurtzite AlN", "Capture at the (+2/+1) level of Os on a cation's site, in several hosts"], "method": "Every value is calculated by DFT, and not measured, in our plane-wave PAW DFT code. Each is under its method's name: the screened hybrid HSE06; DD-r²SCAN, which is r²SCAN with a share of 1/ε∞ = 0.236 of unscreened exact exchange; the middle-range hybrid HISS; or plain r²SCAN, whose gap is too narrow. The cell has 160 sites, on r²SCAN's lattice, with one mean-value k-point and smooth cutoffs centred on 480 eV (HSE06 and HISS) and 540 eV (DD-r²SCAN and r²SCAN). Each charge's start came from a search of many sites, shapes and spins in r²SCAN and HSE06. HSE06 relaxed those starts. To find two states that a downhill path joins, one charge's structure is then given the other charge and relaxed. Each method relaxed both states at those spins, and followed each along the line through the minima, with closed shells kept unpolarised. Lower electronic states were searched for at both minima's structures, and not at the other points. The points take a looser SCF tolerance than the default, which moved a test's energy by under 0.2 meV. Where the carrier leaves its orbital on the defect, the difference of the two curves is extended as a straight line. Levels have Kumagai and Oba's correction (Phys. Rev. B 89, 195205), and count from that method's own band edges. The ions beyond the cell are added, as a second vibration that a point charge displaces, to the relaxation energies, Huang–Rhys factors, light, barriers and cross-sections. Cross-sections follow Alkauskas, Yan and Van de Walle (Phys. Rev. B 90, 075202), on each method's anharmonic curves. All take HSE06's electron–phonon coupling with the bands within 26 meV of the edge, uncorrected for the cell's charge, and a point charge's Sommerfeld factor at HSE06's harmonic mean mass. That analysis is by our own code. There is no spin–orbit coupling, dispersion term, vibrational entropy or narrowing of the gap by vibrations.", "lab_check": {"result": "This kind missed most of the marks that were set before it was compared with measurements. Only its levels passed. The figures are HSE06's, mostly for Si, Ge and GaN, and no gate oxide or silicon nitride was checked.", "levels": "Passed in HSE06 and DD-r²SCAN, and missed in the other two. 55 of 57 were found, and missed by 0.13 eV on average (10% of the gap), and by up to 0.67. DD-r²SCAN's missed by 0.13, HISS's by 0.18 and r²SCAN's by 0.28. Differences within a host missed by 0.14 eV, which is 90% of their mean size, though those over 0.2 eV had the right sign in 93% of pairs. The only three in oxides (Ga₂O₃ and ZnO) were all about 0.4 eV too shallow (34 to 71% of their depth). HSE06's gaps of GaN and AlN are 8% too narrow, and the other hybrids' 5 to 16% too wide. Oxides' gaps may be further off.", "relaxation_energies": "Missed. 20 were too large by 0.17 eV on average (53% of the measured mean), as an offset and not a factor, and the other hybrids' were larger still. In GaN about 0.07 eV of that comes from how the measured ones are defined. Changes within a host were good to 28%, and those over 0.1 eV had the right sign in 96% of pairs. Ten phonon energies were 37% too low, largely as they leave out the ions beyond the cell.", "light": "Missed. All 16 energies were too low, by 0.45 eV on average (17%; DD-r²SCAN's missed by 12% and HISS's by 11%) and by up to 1.3 in ZnO, though changes over 0.2 eV within a host all had the right sign. Ten widths in GaN were within 11% on average, but their order was unreliable.", "cross_sections": "Missed badly. 30 of 44 got a value. The 16 that release under three times their relaxation energy were off by a median factor of 10, and by up to 10⁵. The other 14 were off by a median factor of about 6,000, and by up to 10¹⁰ or more, nearly all too low, as were all 7 at attractive centres.", "barriers": "Missed. The cross-sections' own had a value for only 11, which missed by 0.02 eV on average, or as much as their size. Of the 16 classical barriers on the curves, 8 were under 0.1 eV, and the rest were 0.12 to 2.3 eV. So a high barrier or a small cross-section here doesn't show that the real capture is slow."}, "known_error": "A random sample, of 69 levels of 25 defects, was repeated in HSE06 in a cell about twice as large, at one k-point. In gaps over 2 eV the levels moved by 0.3% of the gap on average, the relaxation energies by 1.5% of their mean and the barriers by 5% of theirs. In narrower gaps those were 1.3%, 7% and 27%, the last mostly in a few cases. Cross-sections typically moved under twofold, but at worst by over 10⁵ (in Ge). By the later, fuller set of those repeats, about one in nine distances between the minima, and one in seven Huang–Rhys factors, moved by 10% or more. Searching 26 crossings in all coordinates changed their barriers by about 20% of their mean, and lowered 5 by over 0.1 eV. In a small cell, VASP's HSE06 repeated 172 sums of the two relaxation energies to 0.3% of their mean in the wider gaps, and to 0.5% in the narrower. In one more it ended in another electronic state, and was 55% higher. A barrier that rests on an extended curve is rough. Searching 47 defects again, with three times the random moves, found a state that was over 0.1 eV lower at 5 of their 154 stable charges (3%), all in oxides.", "definitions": "Q is the mass-weighted distance along the straight line from the higher charge's minimum (x = 0) to the lower's (x = 1). A charge's relaxation energy is its energy at the other's structure above its own minimum. Its phonon energy is from the cell's curvature along Q about that minimum, and its Huang–Rhys factor counts the phonons in its relaxation. A barrier on the curves is the least classical energy at which the two states meet, with the carrier at its band's edge. Tunnelling or a crossing off the line can make a real activation energy far lower, and a repulsive centre's field adds to it. Marcus's is (released − λ)²/4λ, for the mean relaxation energy λ, where the two are within twofold. A capture is inverted if it releases more than the final charge's relaxation energy. Light's energies are vertical ones, between the level and that band's edge. They're given where they lie in the gap and both charges keep the carrier on the defect, and don't show that it glows. A width is at half height, for a Gaussian. It takes one vibration along the line for all those in the cell, and so is narrower than they would give wherever soft and stiff ones both take part. A cross-section is for direct capture by many phonons alone, into one final structure, and is the coefficient over √(3kT/m), with the density-of-states mass. It leaves out capture through excited or hydrogen-like states, other vibrations, Auger capture and light, so a real one can be far larger. The carrier is taken to be in its band, though many oxides trap holes by themselves. A host's atom between the sites, with an empty site beside it, has sometimes just swung aside by about 1 Å, with its bonds whole. A small v is a vacancy.", "notes_with_values_in_HSE06_unless_they_name_another_method": ["Some of these results are doubtful; see the notes after them."], "band_gap_eV": {"HSE06": 5.59, "DD-r²SCAN": 6.65, "HISS": 6.62, "r²SCAN": 4.91}, "level_above_valence_band_eV": {"HSE06": 1.36, "DD-r²SCAN": 1.82, "HISS": 1.68, "r²SCAN": 0.96}, "distance_between_the_minima_u½Å": {"HSE06": 1.57, "DD-r²SCAN": 1.49, "HISS": 1.52, "r²SCAN": 1.47}, "longest_move_of_an_atom_Å": {"HSE06": 0.09, "DD-r²SCAN": 0.09, "HISS": 0.09, "r²SCAN": 0.09}, "part_of_each_relaxation_energy_from_ions_beyond_the_cell_eV": 0.2, "states": [{"charge": 2, "net_spin_μB": 1, "structure_in_HSE06": "One Os lies on a 4-fold site of Al, with 4 N at 1.87 to 2.01 Å.", "relaxation_energy_eV": {"HSE06": 0.66, "DD-r²SCAN": 0.69, "HISS": 0.72, "r²SCAN": 0.61}, "phonon_energy_meV": {"HSE06": 40, "DD-r²SCAN": 43, "HISS": 44, "r²SCAN": 40}, "Huang_Rhys_factor": {"HSE06": 13.0, "DD-r²SCAN": 13.0, "HISS": 14.0, "r²SCAN": 12.0}}, {"charge": 1, "net_spin_μB": 0, "structure_in_HSE06": "One Os lies 0.30 Å from a 4-fold site of Al, with 4 N at 1.94 to 2.11 Å.", "relaxation_energy_eV": {"HSE06": 0.68, "DD-r²SCAN": 0.71, "HISS": 0.74, "r²SCAN": 0.64}, "phonon_energy_meV": {"HSE06": 41, "DD-r²SCAN": 44, "HISS": 45, "r²SCAN": 41}, "Huang_Rhys_factor": {"HSE06": 14.0, "DD-r²SCAN": 13.0, "HISS": 14.0, "r²SCAN": 12.0}}], "electron_capture": {"reaction": "Os_Al(+2) + e⁻ → Os_Al(+1)", "centre": "attractive", "energy_released_eV": {"HSE06": 4.23, "DD-r²SCAN": 4.83, "HISS": 4.94, "r²SCAN": 3.95}, "barrier_on_the_curves_eV": {"HSE06": "over 2.5", "DD-r²SCAN": "over 2.5", "HISS": "over 2.5", "r²SCAN": "over 2.5"}, "Marcus's_barrier_eV": {"HSE06": "over 2.5", "DD-r²SCAN": "over 2.5", "HISS": "over 2.5", "r²SCAN": "over 2.5"}, "emitted_light_eV": {"HSE06": 3.55, "DD-r²SCAN": 4.12, "HISS": 4.2, "r²SCAN": 3.31}, "its_width_at_0_K_eV": {"HSE06": 0.48, "DD-r²SCAN": 0.5, "HISS": 0.51, "r²SCAN": 0.47}, "absorbed_light_that_frees_the_carrier_eV": {"HSE06": 4.89, "DD-r²SCAN": 5.51, "HISS": 5.66, "r²SCAN": 4.56}, "doubts_on_the_cross_section": "In HSE06 the capture releases over three times its relaxation energy, where one vibration gives far too little, and other routes usually take over. An attractive centre often captures much faster through its hydrogen-like states.", "direct_multiphonon_cross_section_at_300_K_cm²": {"HSE06": "under 1e-24", "DD-r²SCAN": "under 1e-24", "HISS": "under 1e-24", "r²SCAN": "under 1e-24"}, "in_HSE06": {"coupling_eV_per_u½Å": 0.0011, "coupling_taken_at": "Os_Al(+2)", "Sommerfeld_factor_at_300_K": 22.0}}, "hole_capture": {"reaction": "Os_Al(+1) + h⁺ → Os_Al(+2)", "centre": "repulsive", "energy_released_eV": {"HSE06": 1.36, "DD-r²SCAN": 1.82, "HISS": 1.68, "r²SCAN": 0.96}, "barrier_rests_on_an_extended_curve_in": "HSE06, DD-r²SCAN, HISS and r²SCAN", "barrier_on_the_curves_eV": {"r²SCAN": 0.05}, "Marcus's_barrier_eV": {"HSE06": 0.18, "DD-r²SCAN": 0.46, "HISS": 0.31, "r²SCAN": 0.04}, "emitted_light_eV": {"HSE06": 0.7, "DD-r²SCAN": 1.14, "HISS": 0.96, "r²SCAN": 0.34}, "its_width_at_0_K_eV": {"DD-r²SCAN": 0.47, "HISS": 0.48}, "absorbed_light_that_frees_the_carrier_eV": {"HSE06": 2.04, "DD-r²SCAN": 2.53, "HISS": 2.42, "r²SCAN": 1.59}, "direct_multiphonon_cross_section_at_300_K_cm²": {"HSE06": 1.2e-22, "DD-r²SCAN": "under 1e-24", "HISS": 7e-24, "r²SCAN": 1.4e-21}, "in_HSE06": {"coupling_eV_per_u½Å": 0.0007, "coupling_taken_at": "Os_Al(+2)", "Sommerfeld_factor_at_300_K": 0.0011, "coefficient_at_300_K_cm³_per_s": 1.1e-15, "cross_section_cm²": {"150 K": 9.1e-24, "450 K": 5.1e-22}, "its_activation_energy_near_300_K_eV": 0.09}}, "agreement_between_methods": {"the_level_lies": {"in the gap's lower half": "HSE06, DD-r²SCAN, HISS and r²SCAN"}, "the_lower_barrier_on_the_curves_is": {"the hole's": "HSE06, DD-r²SCAN, HISS and r²SCAN"}, "the_electron's_capture_is": {"inverted": "HSE06, DD-r²SCAN, HISS and r²SCAN"}, "the_hole's_capture_is": {"inverted": "HSE06, DD-r²SCAN, HISS and r²SCAN"}, "range_of_λ_among_the_hybrids_as_percent_of_its_mean": 9}, "atoms_in_HSE06": {"orbital_that_takes_the_carrier": "By Löwdin's projections at x = 0.5 and one k-point, which can make like atoms differ, it has 64% on Os1 (mostly d), 8% on N1 (mostly p), 8% on N2 (mostly p) and 5% on N4 (mostly p), and 1% on the half of the atoms that is furthest from the defect.", "bonds_and_near_distances_that_change_most_Å_from_+2_to_+1": ["N5–Os1 2.759 → 2.657", "N4–Os1 2.008 → 2.106", "Al2–N1 1.985 → 1.917", "N1–Os1 1.873 → 1.940", "N2–Os1 1.877 → 1.941", "Al1–N2 1.980 → 1.916"], "columns": "atom | place at x = 0, in Å from the defect's middle | move to x = 1, in Å | moments at x = 0 and 1, in μB | Bader charges likewise", "nearest_atoms": ["Os1 | 0.00 0.00 0.00 | -0.05 -0.03 -0.07 | 0.64 0.00 | 1.67 1.40", "N1 | 1.55 -0.98 -0.39 | 0.05 -0.01 -0.01 | 0.08 0.00 | -1.90 -2.03", "N2 | -0.08 1.83 -0.39 | 0.03 0.05 -0.01 | 0.08 0.00 | -1.90 -2.03", "N3 | -1.65 -0.94 -0.39 | -0.06 -0.04 0.00 | 0.02 0.00 | -1.95 -2.03", "N4 | -0.06 -0.03 2.01 | 0.01 0.00 0.03 | 0.05 0.00 | -1.98 -2.10", "N5 | -0.05 -0.03 -2.76 | 0.00 0.00 0.03 | 0.00 0.00 | -2.42 -2.41", "Al1 | -0.06 1.82 -2.37 | 0.01 0.01 0.05 | 0.01 0.00 | 2.48 2.48", "Al2 | 1.54 -0.96 -2.37 | 0.01 0.00 0.06 | 0.01 0.00 | 2.48 2.48"]}, "curves_in_HSE06": {"columns": "x | Q in u½Å | the cell's energy in eV above its own minimum, of Os_Al(+2) | of Os_Al(+1). Brackets mark a point that the curve leaves out, as one charge's electrons are changing their state there or before it, and a dash one that wasn't obtained.", "points": ["-2.35 | -3.68 | 2.603 | 5.068", "-1.73 | -2.71 | 1.401 | 3.415", "-1.13 | -1.78 | 0.601 | 2.122", "-0.55 | -0.86 | 0.141 | 1.136", "0.00 | 0.00 | 0.000 | 0.479", "0.25 | 0.39 | 0.029 | 0.271", "0.50 | 0.78 | 0.116 | 0.121", "0.75 | 1.18 | 0.260 | 0.030", "1.00 | 1.57 | (0.459) | 0.000", "1.54 | 2.41 | (0.949) | 0.142", "2.11 | 3.30 | – | 0.601", "2.69 | 4.21 | – | 1.401", "3.29 | 5.17 | – | 2.600"]}, "host_crystal": {"primitive_cell_Å": ["3.1071 0.0000 0.0000", "-1.5536 2.6908 0.0000", "0.0000 0.0000 4.9789"], "supercell_matrix": [[-4, 0, 0], [1, -2, 2], [2, 5, 0]], "nearest_image_Å": 12.4, "means_over_directions_in_r²SCAN": {"optical_permittivity": 4.24, "static_permittivity": 8.23, "mean_longitudinal_optical_phonon_meV": 113}, "masses_of_one_band_and_valley_in_HSE06": {"electron": {"density_of_states": 0.3, "harmonic_mean": 0.3}, "hole": {"density_of_states": 1.6, "harmonic_mean": 0.64}}}, "notes_on_the_results": {"notes_with_values_in_HSE06_unless_they_name_another_method": ["In HSE06 and r²SCAN the carrier changes its orbital on the defect between the minima. The curves keep to one orbital, so barriers beyond that change are less sure."]}, "run_times": ["HSE06 relaxation and search for lower electronic states in our DFT code, 3 runs (160 atoms): 26 to 41 s each on one H100.", "HSE06 in our DFT code: both charges' relaxations, the points of both curves, and the searches for lower electronic states (160 atoms): 177 s on one H100.", "HSE06 relaxation of the perfect supercell, and band edges in the primitive cell, in our DFT code (160 atoms): 16 s on one H200.", "HSE06 electron–phonon couplings with the band edges in our DFT code (160 atoms): 93 s on one H100.", "DD-r²SCAN in our DFT code: both charges' relaxations, the points of both curves, and the searches for lower electronic states (160 atoms): 228 s on one H100.", "DD-r²SCAN relaxation of the perfect supercell, and band edges in the primitive cell, in our DFT code (160 atoms): 15 s on one H200.", "HISS in our DFT code: both charges' relaxations, the points of both curves, and the searches for lower electronic states (160 atoms): 233 s on one H100.", "HISS relaxation of the perfect supercell, and band edges in the primitive cell, in our DFT code (160 atoms): 34 s on one H200.", "r²SCAN in our DFT code: both charges' relaxations, the points of both curves, and the searches for lower electronic states (160 atoms): 427 s on 32 vCPUs (AMD EPYC).", "r²SCAN relaxation of the perfect supercell, and band edges in the primitive cell, in our DFT code (160 atoms): 20 s on one H200."]}